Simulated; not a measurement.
{"formula": "Rb2AcNpSe4", "space_group": "P2/m", "property": "Mössbauer parameters", "of": {"nucleus": "237Np"}, "method": {"name": "r²SCAN+rVV10", "program": "dft", "known_error": "In our tests its isomer shifts missed 6 measured ones by 6 mm/s on average, of a range of 92."}, "notes": ["The parameters are for atoms at rest. They are calculated with harder PAW data than usual. Velocities are for the γ ray of 59.54 keV. The coupling is eQVzz, for the ground level's tabulated quadrupole moment Q of +3886 mb (Stone, IAEA, INDC(NDS)-0833, 2021).", "The isomer shift is against NpAl₂, from the density at the nucleus by a straight line that is fitted to the measured shifts of 6 sites. So few sites, of which only one is in a metal, make the known error itself unsure. The one of Np(VI) was missed by 16 mm/s when it was left out of the fit. We haven't compared this nucleus's calculated couplings with measured ones.", "Spin–orbit coupling is left out, which can move the gradients at and beside Np. In our tests it moved some heavy elements' by next to nothing, and Bi's in Bi₂Se₃ by over half.", "The gradients are those of the magnetic state, whose order, uneven filling of the orbitals or slight distortion can give a site a gradient or an asymmetry that the structure's symmetry forbids.", "The remaining notes are on the crystal's structure and ground state.", "A partly filled 5f shell has several states in r²SCAN, and a calculation can end in one that is up to 0.1 eV per atom above the lowest, with another gap and another ranking of the magnetic orders.", "The ground state's moments on neptunium are the spins alone, without the orbital moments that spin–orbit coupling brings. The real moments on neptunium, and their order, may be quite different, or they may vanish.", "r²SCAN puts the filled 5f levels of neptunium too high and the empty ones too low, so the real gap may be much wider than r²SCAN's.", "With spin–orbit coupling a gap in r²SCAN+rVV10 is usually too narrow, so it needn't be nearer the real one than the gap without.", "r²SCAN+rVV10 can choose the wrong magnetic order, or give one to a crystal that really has none."], "caution": "The crystal's structure or ground state is in some doubt; see the notes after the results.", "values": {"sites": {"Np": {"isomer_shift_mm_per_s": 25, "quadrupole_coupling_mm_per_s": null}}}, "structure": {"cell": {"a": 7.731, "b": 4.461, "c": 8.296, "beta": 108.05}, "sites": [["Rb", "1a", 0, 0, 0], ["Rb", "1e", 0.5, 0.5, 0], ["Ac", "1f", 0, 0.5, 0.5], ["Np", "1g", 0.5, 0, 0.5], ["Se", "2m", 0.2477, 0, 0.709], ["Se", "2n", 0.2767, 0.5, 0.2975]], "relaxed_in": "r²SCAN+rVV10", "starting_structure": "a calculated one from the Alexandria database"}, "ground_state": {"method": "r²SCAN+rVV10", "program": "dft", "energy_above_hull_meV_per_atom": 9, "magnetic_order": "ferromagnetic", "kind_of_order_is_decided_in_this_method": false}, "notes_on_the_results": {"notes": ["At Np the calculation gives a quadrupole coupling eQVzz of +22.87 mm/s, from Vzz = +11.7 at 68° to its shortest bond (to Se) and η = 0.16, with Vzz in 10²¹ V/m².", "No quadrupole coupling is given as a value, since the f shell may be partly filled, and this calculation can't be relied on for which of its orbitals are filled.", "No hyperfine field is given, since at Np it usually comes mostly from the 5f electrons' orbital moment, which needs spin–orbit coupling.", "The remaining notes are on the crystal's structure and ground state.", "The magnetic order is undecided, since the lowest states are too close to rank with confidence.", "The gap depends on the order: in r²SCAN+rVV10 and on the same k-points, another state, with opposed spins and no net moment, has a gap that is 0.12 eV wider."]}, "run_times": {"this_property": ["r²SCAN+rVV10 single point with electric field gradients (8 atoms, 140 k-points, spin-polarised, 800 eV cutoff): 3.9 min on 16 vCPUs (Intel Xeon)."]}}